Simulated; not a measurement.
{"property": "how strain changes a hop's barrier", "host": "wurtzite BeO", "formula": "BeO", "defect": "an interstitial Li", "symbol": "Li_i", "method": "Plane-wave PAW DFT, in a supercell of 224 sites with one k-point away from Γ, Gaussian smearing of 0.01 eV and no symmetry, at 0 K and without vibrations, dispersion or spin–orbit coupling. The starts are the lowest form and the highest saddle of the lowest path for long-range travel that a search with elastic bands had found in r²SCAN, without strain and with an older build. r²SCAN relaxed the atoms to 0.005 eV/Å without strain, and to 0.01 at each strain of the series. The saddle, to twice those forces, came from a minimum-mode search that tested its curvature and order once but not its ends, and was mostly followed by relaxations across that mode and our own Newton steps along it. HSE06 and PBEsol each moved the atoms again, without strain. Each method has its own lattice and elastic constants, and its cutoff's middle is 570 eV in r²SCAN, 510 eV in HSE06 and 510 eV in PBEsol. Each relaxed cell was searched for lower electronic states. A strained one starts from the unstrained structure and magnetic order, so another form may come lower under strain. Dipoles come from the stress less the perfect supercell's, averaged over the defect's own symmetry. Charged formation energies have Kumagai and Oba's correction, with r²SCAN's static permittivity and its slope in the strain. Their dipoles take the band edge's own slope, in place of the program's estimated offset. A barrier is a plain difference of energies.", "known_error": "This kind missed its check against measurements. The main methods missed five measured migration volumes, all small, by 93% of their mean size on average. Only one was in a host with a gap, germanium, where r²SCAN has the right sign but over twice the size. No saddle's anisotropy was checked. A migration volume can depend on the supercell's size, mostly in oxides and Ge. In r²SCAN a larger supercell changed 13 of 77 migration volumes by over 10% and 0.5 Å³, with a median of 19% among those. Ten of them were among the 32 in oxides, and two among the five in Ge.", "definitions": "Strain and stress are positive in tension. The conventional cell's a lies along x and its b in the plane of x and y, and tensors are listed as xx, yy, zz, yz, xz and xy. The elastic dipole is minus the formation energy's slope in the strain, with the atoms' chemical potentials fixed. The relaxation volume is that energy's slope in the pressure, where 1 Å³ is 6.24 meV/GPa. It's the crystal's change of volume at a fixed number of sites. An atom's listed neighbours are only its nearest, and may leave out bonds that are over about a tenth longer. A charged defect's values depend on where its electrons go, and have the Fermi level tied to the valence band's top unless they name the conduction band. Where a strain splits either edge, dipoles and slopes take its mean. The barrier is the saddle's energy over the lowest form's, which needn't lie beside it, and leaves out the defect's formation. The migration dipole is the saddle's less the mean over the lowest form's orientations, and a positive migration volume means that pressure raises the barrier. Under biaxial strain the crystal is a film on the named plane with a free face, and under uniaxial stress a bar along the named direction with free sides, both by linear elasticity.", "notes": ["This charge needn't be the stable one at a given Fermi level.", "Without strain, one such path runs only within one plane, or any equivalent one, and the search found none as low that spreads further."], "host_crystal": {"space_group": "P6_3mc", "a_b_c_Å": {"r²SCAN": [2.691, 2.691, 4.371], "HSE06": [2.684, 2.684, 4.357], "PBEsol": [2.692, 2.692, 4.371]}, "volume_per_atom_Å3": {"r²SCAN": 6.85, "HSE06": 6.8, "PBEsol": 6.86}, "bulk_modulus_GPa": {"r²SCAN": 225, "HSE06": 228, "PBEsol": 217}, "elastic_constants_in_r²SCAN_GPa": {"C11": 462, "C12": 125, "C13": 87, "C33": 501, "C44": 149, "C66": 168}, "band_gap_eV": {"r²SCAN": 8.56, "HSE06": 9.65, "PBEsol": 7.52}, "gap_under_pressure_meV_per_GPa": {"r²SCAN": 49.3, "HSE06": 50.0, "PBEsol": 48.1}}, "lowest_form": {"charge": 1, "net_spin_μB": 0, "structure_in_r²SCAN": {"point_group_within_0.1_Å": "3m", "in_words": "One Li lies between the sites, with 3 O at 1.77 Å, 3 Be at 1.91 Å, 3 O at 2.02 Å and 3 Be at 2.18 Å.", "nearest_atoms_Å": ["Li 0.00 0.00 0.00", "O -1.35 -0.78 0.85", "O 0.00 1.56 0.85", "O 1.35 -0.78 0.85", "Be 0.00 1.70 -0.88", "Be -1.47 -0.85 -0.88", "Be 1.47 -0.85 -0.88", "O -1.33 0.77 -1.31", "O 0.00 -1.53 -1.31", "O 1.33 0.77 -1.31", "Be 1.41 0.81 1.45", "Be 0.00 -1.62 1.45", "Be -1.41 0.81 1.45"]}, "Bader_charges_and_volumes_in_r²SCAN": "Li +0.85 e and 2.0 Å³; the perfect host's Be +1.76 e and 1.4 Å³; the perfect host's O -1.76 e and 12.3 Å³", "elastic_dipole_eV": {"r²SCAN": [5.9, 5.9, 9.8, 0.0, 0.0, 0.0], "HSE06": [5.9, 5.9, 9.5, 0.0, 0.0, 0.0], "PBEsol": [5.7, 5.7, 9.9, 0.0, 0.0, 0.0]}, "relaxation_volume_Å3": {"r²SCAN": 5.1, "HSE06": 5.0, "PBEsol": 5.2}, "relaxation_volume_with_the_Fermi_level_at_the_conduction_band_Å3": {"r²SCAN": 13.0, "HSE06": 13.0, "PBEsol": 12.9}}, "saddle": {"charge": 1, "net_spin_μB": 0, "structure_in_r²SCAN": {"point_group_within_0.1_Å": "3m", "in_words": "One Li has 1 O at 1.58 Å, 1 Be at 1.70 Å and 3 O at 1.91 to 1.94 Å, and lies 0.52 Å from a site of Be, which in the perfect crystal has 4 neighbours at a mean 1.65 Å. One Be lies between the sites, with 4 O at 1.53 to 1.62 Å, 1 Li at 1.70 Å and 3 Be at 2.06 to 2.07 Å. The host's other largest moves are O by 0.45 Å.", "nearest_atoms_Å": ["Be -0.01 -0.01 -0.85", "Li 0.01 0.01 0.85", "O -0.01 -0.01 -2.38", "O -0.01 -0.01 2.43", "O -0.01 1.52 -0.31", "O -1.33 -0.77 -0.31", "O 1.31 -0.77 -0.31", "Be -1.51 -0.87 -1.97", "Be -0.01 1.72 -1.98", "Be 1.49 -0.87 -1.98"]}, "Bader_charges_and_volumes_in_r²SCAN": "Li +0.86 e and 2.4 Å³; Be +1.73 e and 1.2 Å³", "elastic_dipole_eV": {"r²SCAN": [6.2, 6.2, 25.0, 0.0, 0.0, 0.0], "HSE06": [6.3, 6.3, 24.8, 0.0, 0.0, 0.0], "PBEsol": [6.1, 6.1, 24.4, 0.0, 0.0, 0.0]}, "relaxation_volume_Å3": {"r²SCAN": 8.9, "HSE06": 8.8, "PBEsol": 9.0}, "relaxation_volume_with_the_Fermi_level_at_the_conduction_band_Å3": {"r²SCAN": 16.8, "HSE06": 16.8, "PBEsol": 16.7}}, "hop": {"largest_moves_between_its_ends": "Li by (1.4, 2.3, 0.0) Å", "barrier_eV": {"r²SCAN": 1.38, "HSE06": 1.35, "PBEsol": 1.34}, "migration_dipole_eV": {"r²SCAN": [0.3, 0.3, 15.2, 0.0, 0.0, 0.0], "HSE06": [0.4, 0.4, 15.3, 0.0, 0.0, 0.0], "PBEsol": [0.4, 0.4, 14.6, 0.0, 0.0, 0.0]}, "migration_volume_Å3": {"r²SCAN": 3.7, "HSE06": 3.8, "PBEsol": 3.8}, "slopes_of_the_barrier": {"meV_per_%_of_biaxial_strain": {"(0 0 1)": {"r²SCAN": 47, "HSE06": 47, "PBEsol": 47}}, "meV_per_%_of_strain_under_uniaxial_stress": {"[1 0 0]": {"r²SCAN": 18, "HSE06": 18, "PBEsol": 17}}}, "classical_rates_with_an_assumed_prefactor_of_1e13_per_s": {"at_400_°C": {"log10_of_hops_per_s": {"r²SCAN": 2.6, "HSE06": 2.9, "PBEsol": 3.0}, "factor_at_1_GPa_of_pressure": {"r²SCAN": 0.67, "HSE06": 0.67, "PBEsol": 0.67}, "range_of_the_methods_in_decades": 0.3}}}, "agreement_of_the_methods": "Each of the defect's volumes and slopes has 3 methods. Of the 7 that aren't close to zero, they agree on every sign, and their range is a median 1% of the largest size.", "series_in_r²SCAN": {"hydrostatic_pressure": {"volume_change_%": [-1.5, 0.0, 1.5], "pressure_GPa": [3.47, 0.0, -3.27], "lowest_form": {"mean_distance_from_Li_to_its_3_nearest_O_Å": [1.767, 1.774, 1.78]}, "saddle": {"mean_distance_from_Li_to_its_1_nearest_O_Å": [1.57, 1.577, 1.584]}, "barrier_eV": [1.463, 1.383, 1.305]}, "biaxial_strain_on_(0 0 1)": {"strain_%": [-2.0, -1.0, 0.0, 1.0, 2.0], "stress_GPa": [-12.19, -5.82, 0.0, 5.32, 10.16], "volume_change_per_unit_strain": 1.65, "lowest_form": {"mean_distance_from_Li_to_its_3_nearest_O_Å": [1.749, 1.761, 1.774, 1.786, 1.799]}, "saddle": {"mean_distance_from_Li_to_its_1_nearest_O_Å": [1.573, 1.575, 1.577, 1.579, 1.583]}, "barrier_eV": [1.278, 1.334, 1.383, 1.427, 1.464]}, "uniaxial_stress_along_[1 0 0]": {"strain_%": [-1.0, 0.0, 1.0], "stress_GPa": [-4.33, 0.0, 4.08], "volume_change_per_unit_strain": 0.62, "lowest_form": {"mean_distance_from_Li_to_its_3_nearest_O_Å": [1.769, 1.774, 1.778]}, "saddle": {"mean_distance_from_Li_to_its_1_nearest_O_Å": [1.576, 1.577, 1.578]}, "barrier_eV": [1.364, 1.383, 1.399]}}, "run_times": ["r²SCAN relaxation and search for lower states of the perfect supercell, in the DFT code (224 atoms): 176 s on 8 vCPUs (AMD EPYC).", "r²SCAN relaxation and search for lower states, in the DFT code (225 atoms): 468 s on 8 vCPUs (Intel Xeon).", "r²SCAN relaxations and searches for lower states under strain of the perfect supercell, in the DFT code, 3 runs (224 atoms): 253 to 613 s each on 8 vCPUs (AMD EPYC).", "r²SCAN relaxations and searches for lower states under strain, in the DFT code (225 atoms): 967 s on 8 vCPUs (AMD EPYC 9755).", "r²SCAN saddle search and search for lower states, in the DFT code (225 atoms): 859 s on 8 vCPUs (Intel Xeon).", "r²SCAN saddle searches and searches for lower states under strain, in the DFT code (225 atoms): 830 s on 8 vCPUs (Intel Xeon).", "HSE06 relaxation and search for lower states of the perfect supercell, in the DFT code (224 atoms): 24 s on one H200.", "HSE06 relaxation and search for lower states, in the DFT code (225 atoms): 22 s on one H100.", "HSE06 saddle search and search for lower states, in the DFT code (225 atoms): 30 s on one H100.", "PBEsol relaxation and search for lower states of the perfect supercell, in the DFT code (224 atoms): 72 s on 8 vCPUs (AMD EPYC).", "PBEsol relaxation and search for lower states, in the DFT code (225 atoms): 111 s on 8 vCPUs (AMD EPYC 9755).", "PBEsol saddle search and search for lower states, in the DFT code (225 atoms): 86 s on 8 vCPUs (Intel Xeon)."]}